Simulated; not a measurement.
{"formula": "Pd3Ag4Au4", "space_group": "Immm", "property": "Mössbauer parameters", "of": {"nucleus": "197Au"}, "method": {"name": "r²SCAN", "program": "dft", "known_error": "Those of linear gold(I) were 11 to 38% too small, and those of square-planar gold(III) up to 1.9 mm/s off, most of all where the measured one is near zero."}, "notes": ["Spin–orbit coupling is left out, which can move the gradients at and beside Au. In our tests it moved some heavy elements' by next to nothing, and Bi's in Bi₂Se₃ by over half."], "caution": "Some of these results are doubtful; see the notes after them.", "structure": {"cell": {"a": 2.863, "b": 4.044, "c": 31.582}, "sites": [["Pd", "2a", 0, 0, 0], ["Pd", "4i", 0, 0, 0.3642], ["Ag", "4i", 0, 0, 0.0908], ["Ag", "4i", 0, 0, 0.2735], ["Au", "4i", 0, 0, 0.1804], ["Au", "4i", 0, 0, 0.455]], "relaxed_in": "r²SCAN", "starting_structure": "a calculated one from the Alexandria database"}, "values": {"sites": {"Au1": {"isomer_shift_mm_per_s": null, "quadrupole_splitting_mm_per_s": 0.42, "Vzz_1e21_V_per_m2": 3.72, "asymmetry": 0.69, "Vzz_axis": "along c (towards a neighbouring Ag)"}, "Au2": {"isomer_shift_mm_per_s": null, "quadrupole_splitting_mm_per_s": 0.24, "Vzz_1e21_V_per_m2": 2.22, "asymmetry": 0.22, "Vzz_axis": "along b"}}}, "ground_state": {"method": "r²SCAN", "program": "dft", "energy_above_hull_meV_per_atom": 12, "magnetic_order": "none"}, "notes_on_the_results": {"notes": ["The parameters are for atoms at rest. Velocities are for the γ ray of 77.3 keV. The splitting has the sign of eQVzz, for the ground level's tabulated quadrupole moment Q of +547 mb (Stone, IAEA, INDC(NDS)-0833, 2021). A site's number counts its element's sites in the structure's order.", "At Au1 the isomer shift comes out as +0.80 mm/s.", "At Au1, a coarser mesh of k-points changes the quadrupole splitting by 0.06 mm/s.", "At Au2 the isomer shift comes out as +0.45 mm/s.", "At Au2, a coarser mesh of k-points changes the quadrupole splitting by 0.05 mm/s.", "By Löwdin's projections in the DFT code, Au1's d orbitals hold 9.77 electrons, and dxy + dx²−y² − (dxz + dyz)/2 − dz² is −0.01, with z along the axis of Vzz; Au2's d orbitals hold 9.77 electrons, and dxy + dx²−y² − (dxz + dyz)/2 − dz² is −0.01, with z along the axis of Vzz. These counts move charge from anions to cations, so they compare only between sites with like neighbours, and to about 0.03 electron. A positive imbalance makes Vzz more positive, but uneven p orbitals, which aren't counted, often outweigh it.", "The isomer shift is against a source in Pt, from the density at the nucleus by a straight line that is fitted to the measured shifts of 12 sites. It misses those by nearly a fifth of their range, so the shift isn't given as a value."]}, "run_times": {"this_property": ["r²SCAN single point with electric field gradients (11 atoms, 968 k-points): 2.8 min on 4 vCPUs (Intel Xeon).", "r²SCAN single point with electric field gradients on a coarser k-mesh as a check (11 atoms, 480 k-points): 34 s on 4 vCPUs (Intel Xeon).", "r²SCAN single point (11 atoms, 480 k-points): 55 s on 4 vCPUs (AMD EPYC).", "Together these used 17 vCPU-minutes."]}}